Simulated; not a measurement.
{"formula": "MnPd14Bi", "space_group": "P4/mmm", "property": "plasma frequency and Fermi velocity", "method": {"name": "r²SCAN", "program": "The DFT code and BoltzTraP2 26.3.1", "known_error": "In our tests on 28 metals, its plasma frequencies missed the measured ones by 13% in the median and were mostly too high, most of all in the magnets Fe and FeSn, at 1.7 and 2.6 times the measured."}, "notes": ["BoltzTraP2 interpolated the bands from 3600 irreducible k-points. The sums over the Fermi surface are at 300 K, without spin–orbit coupling. The plasma frequency is Drude's, unscreened. All electrons are taken to have one mean free path λ, which isn't calculated. Correlations that make electrons heavier are left out.", "These are the figures of the magnetic order that is given, and can change much with that order.", "The remaining notes are on the crystal's structure and ground state.", "r²SCAN can give a metal moments that are too large, or that the real one lacks, and can choose the wrong order."], "caution": "The crystal's structure or ground state is in some doubt; see the notes after the results.", "values": {"plasma_frequency_eV": 3.56, "rms_fermi_velocity_1e5_m_per_s": 2.66, "resistivity_times_mean_free_path_1e-16_ohm_m2": 11.9, "lowest_plasma_frequency_eV": 3.29, "highest_plasma_frequency_eV": 3.69, "resistivity_times_mean_free_path_along_best_axis_1e-16_ohm_m2": 11.3, "resistivity_times_mean_free_path_along_worst_axis_1e-16_ohm_m2": 13.4, "spin_polarisation_of_current_percent": 3}, "structure": {"cell": {"a": 5.614, "c": 7.843}, "sites": [["Mn", "1a", 0, 0, 0], ["Pd", "1b", 0, 0, 0.5], ["Pd", "1d", 0.5, 0.5, 0.5], ["Pd", "2e", 0, 0.5, 0.5], ["Pd", "2f", 0, 0.5, 0], ["Pd", "8r", 0.2462, 0.2462, 0.252], ["Bi", "1c", 0.5, 0.5, 0]], "relaxed_in": "r²SCAN", "starting_structure": "a calculated one from the Alexandria database"}, "ground_state": {"method": "r²SCAN", "program": "dft", "energy_above_hull_meV_per_atom": 21, "magnetic_order": "ferromagnetic", "kind_of_order_is_decided_in_this_method": false}, "notes_on_the_results": {"notes": ["The plasma frequency is 3.69 eV in the ab plane and 3.29 along c, with a root mean square of 3.56.", "The resistivity times λ is 11.3 × 10⁻¹⁶ Ω m² in the ab plane and 13.4 along c, with a harmonic mean of 11.9.", "The mean plasma frequency is 2.55 eV for the majority spin and 2.48 eV for the minority spin, which add in squares. In these sums the two spins have 0.44 and 0.62 states per eV and atom, with root-mean-square velocities of 2.97 and 2.42 × 10⁵ m/s. With one relaxation time, the current's spin polarisation is 3%, in favour of the majority spin.", "The remaining notes are on the crystal's structure and ground state.", "The magnetic order is undecided, since the lowest states are too close to rank with confidence."]}, "run_times": {"this_property": ["r²SCAN single point with band energies, 35 runs (16 atoms, 864 k-points, spin-polarised): from 44 s (bands at 180 k-points) to 3.1 min (bands at 160 k-points) on 16 vCPUs, summing to 66 min.", "BoltzTraP2, band interpolation and Boltzmann transport, 5 runs (16 atoms): from 8 s (32 bands, 40 irreducible k-points) to 27 s (34 bands, 1,326 irreducible k-points) on 4 vCPUs (AMD EPYC), summing to 65 s.", "BoltzTraP2, band interpolation and Boltzmann transport (16 atoms, 33 bands, 3,600 irreducible k-points): 92 s on 32 vCPUs (AMD EPYC).", "Together these used 19 vCPU-hours."]}}